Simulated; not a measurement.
{"property": "binding of a point defect to a dislocation", "host": "BAs", "host_structure": "zinc-blende", "dislocation": "90° Shockley partial", "burgers_vector": "1/6⟨112⟩, 1.95 Å long", "line": "⟨110⟩", "glide_plane": "{111}", "core": "B core", "form": "glide set, with the double-period reconstruction", "defect": "C in place of As", "series": ["Substitutes for As, and its vacancy, at the 90° Shockley partial (B core; double period) in BAs, by defect", "C in place of As at the dislocations of BAs, by dislocation"], "definition": "The defect's energy in the perfect crystal less that at its best place found at the core, each over the same cell without it, so that a positive value means attraction. The defect is defined by the atoms added and removed, and may take any shape. The main value has the Fermi level at the middle of each method's own gap, and on each side the charge that HSE06 makes stable there, among those found. The cores' own bands keep their filling.", "cell": "A periodic cell of 576 atoms, 13.5 Å long along the line, has two straight dislocations of opposite sign, joined by a ribbon of intrinsic stacking fault. Each lies 17 Å from the nearest other, and the cell was strained to cancel its mean stress, except along the line. The two cores are chemically unlike, and can carry opposite charges, which shifts each one's electrostatic potential. One dislocation takes the defect.", "method": "Plane-wave PAW DFT in our DFT code, at 0 K, with no vibrations or spin–orbit coupling. Every run has a cutoff of 330 eV (the middle of its fade, and below the program's default for many elements), with our DFT code's larger frozen core for As, and Gaussian smearing of 0.01 eV. r²SCAN relaxed the structures, at its own lattice. The values in HSE06 and a dielectric-dependent r²SCAN hybrid (10.7% exact exchange, which is 1/ε∞ in r²SCAN) are single points on those. Each supercell's energy follows our DFT code's search for lower electronic states, magnetic ones included. The reference is a perfect supercell of 576 atoms with the same length along the line. Forces are under 0.02 eV/Å, at the k-point (¼, ¼, ¼). Charged cells have Kumagai and Oba's correction, with r²SCAN's static permittivity (a mean of 9.4), and the two cells are aligned by the potential at the atoms farthest from the cores. A charge counts only where our own test finds its carriers bound to the defect, and not spread through the cell or along a core. A carrier that only a hybrid's own relaxation would trap is missed.", "search": "At the core the learned potential PET-MAD made 65 relaxations, from unlike sites and from random leaps. At each charge of the main search another learned potential relaxed 45 starts. DFT relaxed 23 structures: the lowest of those and some sites picked for their strain or bonding, and at other charges its own lowest and some with a bond opened. The perfect crystal was searched likewise, with 3 in DFT.", "known_errors": "This kind of calculation missed its small check against measurements. In Si, r²SCAN binds neutral O 44% and neutral B 90% more strongly than measured, and neutral Au 53% more weakly, though measurements average over sites. A weaker check of sites, mostly against images of nitride alloys, passed with 9 of 10: in eight cases in GaN, AlN and diamond (four from one experiment) r²SCAN puts the solute on the observed side of the core, as its size alone would, and in GaN it picks the dislocation that gathers more Al, but not the one that gathers more Mg. Binding energies in other hosts, and the charge levels, are unchecked. In 15 repeats, a cell with 1.8 times the atoms changed r²SCAN's binding by 0.025 eV (3%) on average, and by up to 0.08 eV (20%) for a charged dopant in GaAs. In 5, a longer line changed it by 0.016 eV (1%) on average. In 29 random cases, two searches from different seeds, one twice as wide and neither with exchanges of atoms, gave main values within 0.05 eV in 25. For a vacancy and an interstitial in SiC they differed by 0.6 and 0.7 eV (19 and 66%). In 6 cases the energy at some charge differed by over 0.1 eV, so the other charges and the levels are less sure. On 67 bindings in 14 semiconductors, r²SCAN in VASP differed by 0.024 eV (2%) on average, and at most by 0.18 eV (43%), for Cu in InP. That leaves out five in which VASP ended in another spin state, and those in which it gave no value. In 58 tests of r²SCAN, PBEsol and RPBE on small cells, these settings gave forces within 0.5% of those at 600 eV with the default cores.", "doubts": ["A charged defect's binding here includes the electrostatic potential of a charged line, which depends on the distance to the other core, and in a real crystal on its screening.", "Some of these results are doubtful; see the notes after them."], "charge": {"at_the_core": -1, "in_the_perfect_crystal": -1}, "binding_energy_eV": {"r²SCAN": 0.39, "HSE06": 0.4, "dielectric-dependent r²SCAN hybrid": 0.39}, "agreement": "All find attraction. They span 0.01 eV, or 3% of their mean size.", "by_charge": {"+3": {"r²SCAN at the core": "leaves holes in a band", "r²SCAN in the perfect crystal": "not calculated"}, "+1": {"r²SCAN at the core": "4 B at 1.58–1.72 Å, 0.0 μB", "r²SCAN in the perfect crystal": "leaves holes in a band"}, "0": {"r²SCAN at the core": "4 B at 1.61–1.72 Å, 1.0 μB, and metastable, as freeing carriers to a band gains 0.28 eV", "r²SCAN in the perfect crystal": "leaves holes in a band"}, "−1": {"r²SCAN at the core": "4 B at 1.67–1.72 Å, 0.0 μB", "r²SCAN in the perfect crystal": "4 B at 1.72 Å, 0.0 μB", "binding_eV": {"r²SCAN": 0.39, "HSE06": 0.4}}}, "charge_levels": {"about": "Transitions between the charges that count, in eV above the perfect crystal's valence edge, so with no shallow, hydrogen-like ones. HSE06 has only the charges that r²SCAN makes stable in or near its gap, at the core or in the crystal. The core's are given only within the window in which the clean core stays neutral, as judged by the clean array's bands and by opening a bond to trap two carriers.", "r²SCAN": {"crystal's_gap": 1.4, "in_the_perfect_crystal": "none found", "window": [0.11, 0.54], "at_the_core": "none found", "binding_eV_with_the_Fermi_level_at_the_window's_ends": [0.39, 0.39]}, "HSE06": {"crystal's_gap": 1.84, "in_the_perfect_crystal": "none found", "window": [0.13, 0.98], "at_the_core": {"+1/−1": 0.27}, "binding_eV_with_the_Fermi_level_at_the_window's_ends": [0.69, 0.4]}}, "by_place": {"about": "r²SCAN's binding at each unlike place that it relaxed, with the charge −1 there and in the perfect crystal. It leaves out 3 where the defect didn't hold that charge or the other dislocation changed, which may be lower.", "columns": ["x from the core's middle (Å)", "y", "the clean site's volume (% over the crystal's)", "nearest atoms", "binding (eV)"], "rows": [[2.0, 4.9, -4.8, "4 B at 1.67–1.72 Å", 0.39], [-2.8, 2.2, -2.9, "4 B at 1.66–1.74 Å", 0.12], [2.8, 2.2, -4.2, "4 B at 1.67–1.72 Å", 0.11], [9.7, 7.6, 0.3, "4 B at 1.72 Å", -0.03, "between the dislocations"], [-3.4, -0.6, -2.4, "4 B at 1.68–1.75 Å", -0.13], [-0.1, 2.2, -1.4, "4 B at 1.65–1.80 Å", -0.24], [0.7, -0.6, 5.2, "4 B at 1.67–1.86 Å", -0.94], [-2.0, -3.4, 8.6, "4 B at 1.71–1.88 Å", -1.42]]}, "structures_in_r²SCAN": {"about": "Of the main states. Atoms are given in Å from the guest, with z along the line, and at the core y normal to {111}. The crystal's nearest neighbours are 2.07 Å apart. A Löwdin charge depends on its basis, and suits only a comparison of the two places.", "clean_core": {"period_ang": 6.77, "in_6.77_ang_of_line": {"rings_of_3_4_5_or_7_atoms": {"5": 4, "7": 8}, "atoms_without_their_four_usual_neighbours": {"B bonded to 3 As and 1 B": 4}}, "shortest_and_longest_bonds_ang": {"B–As": [2.0, 2.22], "B–B": [1.79, 1.79]}, "least_and_greatest_bond_angle_deg": [91, 134]}, "at_the_core": {"ang_from_the_core's_middle": 5.3, "side": "the extra half-plane's (compressed)", "clean_site's_Voronoi_volume_percent_over_the_crystal's": -4.8, "clean_site's_neighbours": {"B": 4}, "electron's_potential_energy_at_the_clean_site_over_the_far_atoms'_eV": 0.38, "nearest_atoms": "4 B at 1.67–1.72 Å", "ang_off_its_site": 0.01, "host_atoms_that_moved_over_0.3_bonds": 0, "Lowdin_charge_e": -0.32, "moment_added_to_the_cell_muB": 0.0, "charge_correction_eV": 0.08, "atoms": ["C 0.00 0.00 0.00", "B -0.04 -1.67 -0.03", "B 1.60 0.52 0.01", "B -0.80 0.55 1.40", "B -0.80 0.53 -1.42", "As -2.80 -0.01 1.58", "As 1.90 2.60 0.02", "As -0.93 2.60 -1.65", "As -0.93 2.61 1.65", "As 2.78 -0.10 1.66", "As 2.80 -0.08 -1.64", "As 0.84 -2.67 -1.63", "As -1.83 -2.68 -0.16", "As -2.81 -0.02 -1.69", "As 0.80 -2.75 1.64", "As -0.03 -0.07 3.30", "As -0.03 -0.07 -3.32"]}, "in_the_perfect_crystal": {"nearest_atoms": "4 B at 1.72 Å", "ang_off_its_site": 0.0, "host_atoms_that_moved_over_0.3_bonds": 0, "Lowdin_charge_e": -0.32, "moment_added_to_the_cell_muB": 0.0, "charge_correction_eV": 0.08, "atoms": ["C 0.00 0.00 0.00", "B 0.00 -1.72 0.00", "B 1.62 0.57 0.00", "B -0.81 0.57 -1.41", "B -0.81 0.57 1.41", "As 0.95 -2.69 1.66", "As 0.95 -2.69 -1.66", "As 2.85 0.00 1.66", "As 2.85 0.00 -1.66", "As -1.91 -2.69 0.00", "As 1.90 2.70 0.00", "As -2.86 0.00 -1.65", "As -0.95 2.70 -1.65", "As -2.86 0.00 1.65", "As -0.95 2.70 1.65", "As 0.01 0.00 -3.31", "As 0.01 0.00 3.31"]}}, "notes_on_the_results": {"doubts": ["In r²SCAN the clean cell would itself take up charge at that Fermi level, so the neutral line isn't the true reference there."]}, "run_times": ["r²SCAN relaxation of the host alone in the dipole's cell, with a search for lower electronic states, in our DFT code (576 atoms): 20 s on one H100.", "a search of a defect's sites and shapes, with the learned potential PET-MAD, 2 runs (576 atoms): 230 to 444 s each on 16 vCPUs (AMD EPYC).", "r²SCAN relaxation of the defect in the dipole's cell, with a search for lower electronic states, in our DFT code, 23 runs (576 atoms): 21 to 46 s each on one H100.", "relaxations with a learned potential, and not DFT, 7 runs (576 atoms): 4 to 14 s each on one shared H100.", "r²SCAN relaxation of the host after the guest has left, in the dipole's cell, with a search for lower electronic states, in our DFT code, 2 runs (576 atoms): 28 to 29 s each on one H100.", "HSE06 single point of the defect in the dipole's cell, with a search for lower electronic states, in our DFT code, 2 runs (576 atoms): 38 to 41 s each on one H100.", "HSE06 single point of the host alone in the dipole's cell, with a search for lower electronic states, in our DFT code (576 atoms): 34 s on one H100.", "r²SCAN relaxation of carriers that the clean core traps, in the dipole's cell, with a search for lower electronic states, in our DFT code, 2 runs (576 atoms): 23 to 40 s each on one H100.", "dielectric-dependent r²SCAN hybrid single point of the defect in the dipole's cell, with a search for lower electronic states, in our DFT code (576 atoms): 43 s on one H100.", "dielectric-dependent r²SCAN hybrid single point of the host alone in the dipole's cell, with a search for lower electronic states, in our DFT code (576 atoms): 42 s on one H100.", "r²SCAN relaxation of the host alone in the perfect supercell, with a search for lower electronic states, in our DFT code (576 atoms): 20 s on one H100.", "r²SCAN relaxation of the defect in the perfect supercell, with a search for lower electronic states, in our DFT code, 3 runs (576 atoms): 21 to 38 s each on one H100.", "HSE06 single point of the defect in the perfect supercell, with a search for lower electronic states, in our DFT code (576 atoms): 38 s on one H100.", "HSE06 single point of the host alone in the perfect supercell, with a search for lower electronic states, in our DFT code (576 atoms): 38 s on one H100.", "dielectric-dependent r²SCAN hybrid single point of the defect in the perfect supercell, with a search for lower electronic states, in our DFT code (576 atoms): 51 s on one H100.", "dielectric-dependent r²SCAN hybrid single point of the host alone in the perfect supercell, with a search for lower electronic states, in our DFT code (576 atoms): 47 s on one H100."]}